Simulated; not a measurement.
{"formula": "Li6Mn5O10", "space_group": "Cm", "property": "effective masses", "method": {"name": "r²SCAN+U without spin–orbit coupling or phonons, as the bare bands' conductivity masses, averaged over each edge's carriers at 300 K", "program": "The DFT code and BoltzTraP2 26.3.1"}, "notes": ["A carrier's mass is the harmonic mean over directions.", "The distance to the next band is the least at one k-point, among the states within 0.1 eV of the edge.", "The masses are averaged over magnetic domains.", "The moments are held in their order, which a real crystal may have lost at 300 K. Another order, even of nearly the same energy, can halve or double a heavy mass.", "Values are capped at 50 mₑ. A heavier mass is only rough, and the interpolation's noise can make it far too light.", "These masses can depend strongly on the U, and with the same U two codes differed by a quarter in one of our tests. Real carriers in such a crystal may hop as small polarons, which are left out.", "The remaining notes are on the crystal's structure and ground state.", "In our tests on oxides, the gap in r²SCAN with a U missed measured ones by 0.5 eV on average, and was about as often too wide as too narrow.", "r²SCAN+U can choose the wrong magnetic order, or give one to a crystal that really has none."], "caution": "Some of these results are doubtful; see the notes after them.", "values": {"electron_mass_mₑ": 6.7, "electron_masses_by_direction_mₑ": {"along b": 3.7, "at 12° from the normal to the ab plane": 7.6, "at 12° from a": 20}, "electron_density_of_states_mass_mₑ": 5.7, "effective_density_of_conduction_states_at_300_K_per_cm3": 3.4e+20, "distance_to_the_next_conduction_band_of_its_spin_eV": 0.02, "hole_mass_mₑ": 17, "hole_masses_by_direction_mₑ": {"along c": 5.6, "normal to the bc plane": "over 50", "along b": "over 50"}, "hole_density_of_states_mass_mₑ": 13, "effective_density_of_valence_states_at_300_K_per_cm3": 1.1e+21, "distance_to_the_next_valence_band_of_its_spin_eV": 0.5}, "structure": {"cell": {"a": 5.629, "b": 14.522, "c": 5.109, "beta": 92.55}, "sites": [["Li", "4b", 0, 0.0919, 0], ["Li", "4b", 0.1014, 0.3986, 0.8208], ["Li", "4b", 0.1601, 0.2161, 0.8057], ["Mn", "2a", 0.8439, 0, 0.4346], ["Mn", "4b", 0.3305, 0.2963, 0.382], ["Mn", "4b", 0.3486, 0.098, 0.3719], ["O", "2a", 0.1772, 0, 0.1911], ["O", "2a", 0.4823, 0, 0.593], ["O", "4b", 0.1841, 0.1934, 0.1764], ["O", "4b", 0.197, 0.392, 0.1742], ["O", "4b", 0.4416, 0.3807, 0.6486], ["O", "4b", 0.4522, 0.1963, 0.6058]], "relaxed_in": "r²SCAN+U (U = 1.7 eV on Mn)", "starting_structure": "a calculated one from the Materials Project"}, "ground_state": {"method": "r²SCAN+U", "program": "dft", "energy_above_hull_meV_per_atom": 58, "magnetic_order": "antiferromagnetic"}, "notes_on_the_results": {"notes": ["Holes: 5.62 mₑ along c, 1100 normal to the bc plane and 1600 along b, with a harmonic mean of 16.7. Their density-of-states mass, with all bands and valleys, is 12.8 mₑ. At the edge's own wavevector, the next band of its spin lies 0.67 eV lower. Among the states within 0.1 eV of the edge, that vertical distance falls to about 0.50 eV.", "The gap of these bands, 0.94 eV, is well under HSE06's, 2.19, but HSE06 can overstate the gaps of such compounds, so either may be the nearer.", "The magnetic cell is twice as large as the crystal's primitive cell. That folds the bands, so the next band can be the same one, brought from another wavevector.", "The remaining notes are on the crystal's structure and ground state.", "In its magnetic order, a distortion strains the crystal by up to 0.2% and shifts atoms by up to 0.02 Å, which is averaged out in the structure that is given."], "on_the_method": {"known_error": "We have no test on magnets or on bands as narrow as its electrons' and holes', whose masses depend strongly on the functional and the U, and whose real carriers often hop as small polarons."}}, "run_times": {"this_property": ["r²SCAN+U single point with band energies, 4 runs (42 atoms, 96 k-points, spin-polarised): from 2.4 min (bands at 258 k-points) to 5.4 min (bands at 320 k-points) on 16 vCPUs, summing to 15 min.", "BoltzTraP2, band interpolation and Boltzmann transport (42 atoms, 8 bands, 294 irreducible k-points): 4 s on 4 vCPUs (AMD EPYC).", "Together these used 3.9 vCPU-hours."]}}